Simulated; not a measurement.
{"formula": "SrS", "space_group": "Fm-3m", "property": "infrared spectrum", "method": {"name": "r²SCAN+rVV10, from the harmonic vibrations at Γ and the Born charges, with the response to a field in r²SCAN", "program": "dft", "known_error": "In our tests of r²SCAN on 200 measured infrared and Raman lines of 41 crystals, half of the frequencies were within 1.6% and nine in ten within 7%, soft ones worst, but no intensity was compared with a measurement."}, "notes": ["By symmetry, the optical modes are T1u, seen in infrared spectra alone.", "The lines are at their harmonic, transverse frequencies. Stability away from Γ wasn't calculated. Intensities are areas, averaged over directions and for a mole of the formula as it's written. A relative one has the largest as 100. Only the main shares of the kinetic energy are given.", "The remaining notes are on the crystal's structure and ground state.", "The gap in r²SCAN+rVV10 is typically 20 to 30% too narrow, by our tests."], "values": {"infrared_active_lines": 1, "strongest_line_cm-1": 191, "its_intensity_km_per_mol": 692, "total_intensity_km_per_mol": 692, "highest_polar_longitudinal_frequency_cm-1": 293, "lines": [{"frequency_cm-1": 191, "symmetry": "T1u", "relative_intensity": 100, "raman_active": false, "kinetic_energy": "S 73%, Sr 27%"}]}, "measured": ["Measured: zone-centre LO phonon 282 cm⁻¹.", "Measured: zone-centre LO phonon 284 cm⁻¹ (NaCl type)."], "structure": {"cell": {"a": 6.017}, "sites": [["Sr", "4a", 0, 0, 0], ["S", "4b", 0.5, 0.5, 0.5]], "relaxed_in": "r²SCAN+rVV10", "starting_structure": "a measured one from the Crystallography Open Database"}, "ground_state": {"method": "r²SCAN+rVV10", "program": "dft", "energy_above_hull_meV_per_atom": 0, "magnetic_order": "none"}, "notes_on_the_results": {"notes": ["The Born charges, as means over directions and each element's atoms, are 2.36 for Sr and −2.36 for S. A flat surface's strongest phonon polariton, at which the permittivity is −1, lies at 277 cm⁻¹."]}, "run_times": {"this_property": ["r²SCAN+rVV10 finite-difference Γ-point phonons with their ground state (2 atoms, 6×6×6 k-mesh): 28 s on 4 vCPUs (Intel Xeon).", "r²SCAN DFPT permittivity and Born charges with their ground state (2 atoms, 6×6×6 k-mesh, 6×6×6 k-mesh for the field's response in a reduced basis): 9 s on 4 vCPUs (Intel Xeon).", "Together these used 2.5 vCPU-minutes."]}}